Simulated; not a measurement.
{"formula": "Ba6Al4(B6O13)(B6O14)(BO3)2", "space_group": "P-1", "property": "the gap and the moments in a hybrid functional", "method": {"name": "a hybrid functional, starting from the crystal as relaxed in r²SCAN", "program": "dft", "settings": {"hybrid": "PBE0"}, "run_in": "PBE0", "as_run": ["The DFT code calculated the crystal as relaxed in r²SCAN, with no atom moved, in PBE0, which has 25% exact exchange at every range, with the rest of exchange and correlation from PBE."], "in_general": "Bands and any moments are made self-consistent in the hybrid from the ground state's magnetic order, with atoms held and without spin–orbit coupling. The less a crystal screens, the more exact exchange it needs. In our tests against 125 nonmagnetic solids' measured gaps, HSE06 was mostly nearer where PBE0 gave under 5 eV, which averaged 0.5 too wide. PBE0 was nearer above. Beyond 6.5 eV both fell short. The DFT code gives the levels and the moments, and our own scripts find the band edges among them."}, "notes": ["The DFT code calculated the crystal as relaxed in r²SCAN, with no atom moved, in PBE0, which has 25% exact exchange at every range, with the rest of exchange and correlation from PBE."], "values": {"band_gap_by_PBE0_in_eV": 7.04}, "structure": {"cell": {"a": 7.025, "b": 13.926, "c": 14.756, "alpha": 86.63, "beta": 89.01, "gamma": 83.52}, "sites": [["Ba", "2i", 0.0434, 0.1458, 0.243], ["Ba", "2i", 0.0521, 0.6397, 0.242], ["Ba", "2i", 0.2097, 0.9046, 0.4536], ["Ba", "2i", 0.2162, 0.4083, 0.4529], ["Ba", "2i", 0.4271, 0.8863, 0.1751], ["Ba", "2i", 0.438, 0.3908, 0.1716], ["Al", "2i", 0.0503, 0.5923, 0.9662], ["Al", "2i", 0.0616, 0.1788, 0.9576], ["Al", "2i", 0.281, 0.6422, 0.627], ["Al", "2i", 0.288, 0.1408, 0.6279], ["B", "2i", -0.0019, 0.6094, 0.7705], ["B", "2i", 0.0096, 0.1152, 0.7738], ["B", "2i", 0.1562, 0.6714, 0.4452], ["B", "2i", 0.16, 0.1696, 0.447], ["B", "2i", 0.2302, 0.3666, 0.9333], ["B", "2i", 0.2541, 0.862, 0.9246], ["B", "2i", 0.4139, 0.4459, 0.6482], ["B", "2i", 0.4189, 0.1178, 0.0348], ["B", "2i", 0.4252, 0.6256, 0.0351], ["B", "2i", 0.4273, 0.9446, 0.6485], ["B", "2i", 0.4288, 0.7238, 0.3392], ["B", "2i", 0.429, 0.227, 0.339], ["B", "2i", 0.4746, 0.373, 0.8033], ["B", "2i", 0.4972, 0.1267, 0.1995], ["O", "2i", 0.0463, 0.3658, 0.1408], ["O", "2i", 0.0475, 0.8447, 0.143], ["O", "2i", 0.07, 0.8566, 0.947], ["O", "2i", 0.0699, 0.5941, 0.4249], ["O", "2i", 0.0786, 0.0921, 0.4226], ["O", "2i", 0.0797, 0.303, 0.9643], ["O", "2i", 0.0938, 0.9489, 0.2615], ["O", "2i", 0.1087, 0.4495, 0.2709], ["O", "2i", 0.117, 0.4607, 0.9501], ["O", "2i", 0.1441, 0.655, 0.7269], ["O", "2i", 0.1655, 0.1519, 0.7315], ["O", "2i", 0.1634, 0.1963, 0.5356], ["O", "2i", 0.1719, 0.7016, 0.5319], ["O", "2i", 0.227, 0.729, 0.3738], ["O", "2i", 0.2337, 0.2309, 0.3798], ["O", "2i", 0.2873, 0.6253, 0.9725], ["O", "2i", 0.2947, 0.1172, 0.9662], ["O", "2i", 0.2919, 0.3504, 0.8413], ["O", "2i", 0.3101, 0.8588, 0.8356], ["O", "2i", 0.3425, 0.5225, 0.593], ["O", "2i", 0.3514, 0.0209, 0.5947], ["O", "2i", 0.3724, 0.1033, 0.1245], ["O", "2i", 0.3953, 0.5989, 0.1253], ["O", "2i", 0.3912, 0.8717, 0.9898], ["O", "2i", 0.3981, 0.3504, 0.9942], ["O", "2i", 0.4062, 0.2103, 0.2412], ["O", "2i", 0.4203, 0.707, 0.2416], ["O", "2i", 0.4436, 0.8539, 0.6162], ["O", "2i", 0.4511, 0.3569, 0.6123], ["O", "2i", 0.4465, 0.4587, 0.7379], ["O", "2i", 0.4863, 0.9581, 0.7353], ["O", "2i", 0.495, 0.8162, 0.3526], ["O", "2i", 0.4997, 0.6816, 0.6516]], "relaxed_in": "r²SCAN", "starting_structure": "a measured one from the Crystallography Open Database"}, "notes_on_the_results": {"notes": ["Band gap (PBE0): 7.04 eV, direct, at Γ. r²SCAN's own gap is 5.14 eV, and direct."]}, "run_times": {"this_calculation": ["PBE0 single point with band energies (114 atoms, 3 k-points, bands at 7 k-points): 4.0 min on 32 vCPUs (AMD EPYC)."]}}